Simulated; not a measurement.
{"formula": "FrAuSn2", "space_group": "Cmcm", "property": "Mössbauer parameters", "of": {"nucleus": "119Sn"}, "method": {"name": "r²SCAN", "program": "dft", "known_error": "In our tests its isomer shifts missed 27 measured ones by 0.12 mm/s on average, and its splittings were typically a quarter off, and too large for tin(II)."}, "notes": ["The parameters are for atoms at rest. Velocities are for the γ ray of 23.87 keV. The splitting has the sign of eQVzz, for the excited level's tabulated quadrupole moment Q of −132 mb (Stone, IAEA, INDC(NDS)-0833, 2021).", "The isomer shift is against CaSnO₃ or SnO₂, from the density at the nucleus by a straight line that is fitted to the measured shifts of 27 sites. How well it ranks similar crystals hasn't been tested.", "Spin–orbit coupling is left out, which can move the gradients at and beside Au and Sn. In our tests it moved some heavy elements' by next to nothing, and Bi's in Bi₂Se₃ by over half.", "The remaining notes are on the crystal's structure and ground state.", "Nearly all the compounds of Fr from which the hull is built are copies of like elements' compounds, so a missing competing phase is likelier than usual."], "values": {"sites": {"Sn": {"isomer_shift_mm_per_s": 2.38, "quadrupole_splitting_mm_per_s": 0.46, "Vzz_1e21_V_per_m2": -5.53, "asymmetry": 0.03, "Vzz_axis": "at 61° to its shortest bond (to Au)"}}}, "structure": {"cell": {"a": 4.457, "b": 15.31, "c": 8.032}, "sites": [["Fr", "4c", 0, 0.0366, 0.25], ["Au", "4c", 0, 0.7705, 0.25], ["Sn", "8f", 0, 0.323, 0.0552]], "relaxed_in": "r²SCAN", "starting_structure": "a guess, made by putting other elements into another crystal's structure, with its cell estimated from like compounds, by learned potentials and a fit to DFT's volumes"}, "ground_state": {"method": "r²SCAN", "program": "dft", "energy_above_hull_meV_per_atom": 0, "magnetic_order": "none"}, "notes_on_the_results": {"notes": ["By Löwdin's projections, Sn's valence shell holds 1.68 s and 2.82 p electrons, of which the p orbital along the axis of Vzz holds 1.04 electrons, and the two across it 0.89 each on average. These counts move charge from anions to cations, so they compare only between sites with like neighbours, and to about 0.03 electron. In our tests an imbalance of under 0.2 electron followed the gradient poorly. In a few test crystals an s electron was worth about +3.6 mm/s of shift, and a p electron −0.4."]}, "run_times": {"this_property": ["r²SCAN single point with electric field gradients, 2 runs (8 atoms): 35 s (1,536 k-points) and 41 s (750 k-points) on 16 vCPUs (Intel Xeon).", "r²SCAN single point (8 atoms, 400 k-points): 54 s on 4 vCPUs (Intel Xeon).", "Together these used 24 vCPU-minutes."]}}